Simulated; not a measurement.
{"formula": "C14H10O6S", "space_group": "P2_1/m", "property": "relaxed structure and formation energy", "method": {"name": "r²SCAN+rVV10", "program": "dft", "known_error": "On molecular and organic crystals with hydrogen in our tests, none with a Hubbard U, it put 14 formation energies 0.1 eV per atom below their measured enthalpies, and made volumes 5% too small, on average. Its competing phases and elements may have used any of our builds. Put on one zero, their energies agreed within 0.13 meV per atom in nine of ten, but about one magnetic run in fifty ended in another state."}, "notes": ["The hull is built from a list of measured and predicted phases of these elements, in the same method. Most of those were relaxed by a learned potential and then loosely by DFT, which in a few left the potential's cell as it was.", "The formation energy leaves out zero-point energy, which matters with so much hydrogen.", "The cohesive energy is relative to free atoms, and not to free molecules.", "An organic compound can lie far above the hull and still keep, since its bonds change only over high barriers.", "The groups are judged by their atoms' distances, and leave out bonds to metals.", "A label such as C1 counts that element's sites, in the structure's order.", "The formation energy is relative to graphite, H₂ molecules, O₂ molecules and orthorhombic S₈.", "Our list of phases has no other structure of this formula, so none was compared.", "In a crystal of molecules, the gap in r²SCAN+rVV10 was typically 35 to 45% narrower than by G₀W₀ in our tests."], "caution": "Some of these results are doubtful; see the notes after them.", "values": {"formation_energy_eV_per_atom": -0.375, "energy_above_hull_meV_per_atom": 209, "cohesive_energy_eV_per_atom": 5.26, "band_gap_eV": 3.16, "gap_is_direct": false, "least_direct_gap_eV": 3.29, "density_g_per_cm3": 1.73, "volume_Å3_per_atom": 9.48, "magnetic_order": "none", "covalent_groups_of_non_metals_per_formula_unit": {"C14H10O6S": 1}, "dimensions_of_bonding": 0, "is_polar": false, "nearest_neighbours_Å": {"H–O": 1.01, "C–H": 1.08, "C–O": 1.23, "C–C": 1.39, "O–S": 1.44}, "neighbours": {"C1": "3 C (1 at 1.39, 1 at 1.40 and 1 at 1.48 Å)", "C2, C3, C4 and C7": "1 H at 1.08 Å and 2 C at 1.39 to 1.40 Å (C–C–C 119 to 120°)", "C5": "2 O at 1.23 and 1.31 Å (124° apart) and 1 C at 1.48 Å", "C6": "2 C at 1.39 Å (122° apart) and 1 S at 1.77 Å", "H1, H2, H3 and H5": "1 C at 1.08 Å", "H4": "1 O at 1.01 Å, facing 1 O at 1.58 Å (O–H···O 178°)", "O1 and O2": "1 S at 1.44 to 1.45 Å", "O3": "1 C at 1.23 Å", "O4": "1 H at 1.01 Å and 1 C at 1.31 Å", "S": "2 O at 1.44 and 1.45 Å (121° apart) and 2 C at 1.77 Å"}, "lowest_mixture_of_other_formulas": [{"formula": "H2O", "space_group": "R-3", "share_of_atoms": 0.484, "formation_energy_eV_per_atom": -1.067, "structure_is_from": "the Materials Project"}, {"formula": "C", "share_of_atoms": 0.435}, {"formula": "CO2", "space_group": "Pa-3", "share_of_atoms": 0.048, "formation_energy_eV_per_atom": -1.384, "structure_is_from": "the Materials Project"}, {"formula": "S", "share_of_atoms": 0.032}], "energy_above_that_mixture_meV_per_atom": 209}, "structure": {"cell": {"a": 4.847, "b": 22.809, "c": 5.596, "beta": 108.11}, "sites": [["C", "4f", 0.0245, 0.0984, 0.0905], ["C", "4f", 0.0664, 0.124, 0.3255], ["C", "4f", 0.1096, 0.6699, 0.6489], ["C", "4f", 0.2017, 0.6169, 0.1181], ["C", "4f", 0.228, 0.0533, 0.0546], ["C", "4f", 0.3283, 0.689, 0.8604], ["C", "4f", 0.3779, 0.6629, 0.0945], ["H", "4f", 0.0758, 0.6912, 0.4689], ["H", "4f", 0.2335, 0.5955, 0.2977], ["H", "4f", 0.2369, 0.1077, 0.4863], ["H", "4f", 0.4204, 0.5119, 0.7854], ["H", "4f", 0.5467, 0.6799, 0.2552], ["O", "2e", 0.1966, 0.25, 0.9544], ["O", "2e", 0.441, 0.25, 0.421], ["O", "4f", 0.1965, 0.0312, 0.8464], ["O", "4f", 0.4427, 0.0407, 0.2569], ["S", "2e", 0.4576, 0.25, 0.1676]], "relaxed_in": "r²SCAN+rVV10", "before_relaxation": {"source": "a measured one from the Crystallography Open Database", "space_group": "P2_1/m", "cell": {"a": 5.002, "b": 23.365, "c": 5.787, "beta": 110.15}, "sites": [["C", "4f", 0.0391, 0.1008, 0.0624], ["C", "4f", 0.0767, 0.1255, 0.2893], ["C", "4f", 0.0925, 0.6707, 0.6919], ["C", "4f", 0.1752, 0.6202, 0.1472], ["C", "4f", 0.2363, 0.0552, 0.0383], ["C", "4f", 0.3018, 0.6904, 0.9031], ["C", "4f", 0.3453, 0.6656, 0.131], ["H", "4f", 0.0664, 0.6876, 0.5403], ["H", "4f", 0.2043, 0.6027, 0.2982], ["H", "4f", 0.2168, 0.1115, 0.4297], ["H", "4f", 0.4216, 0.5181, 0.7769], ["H", "4f", 0.4868, 0.6794, 0.2709], ["O", "2e", 0.2333, 0.25, 0.9045], ["O", "2e", 0.4709, 0.25, 0.3608], ["O", "4f", 0.1981, 0.033, 0.8331], ["O", "4f", 0.4419, 0.042, 0.2355], ["S", "2e", 0.4882, 0.25, 0.1174]]}}, "measured": ["Measured at an unlisted temperature: a = 5.002 Å, b = 23.365 Å, c = 5.787 Å and β = 110.15° (Lian et al., Acta Crystallographica E, 2007; COD 2213863). The relaxed volume is 7.4% smaller. In the measured cell, the relaxed fractional coordinates put the farthest atom 0.44 Å from its measured place."], "notes_on_the_results": {"notes": ["DFT reaches this structure both by itself and after a learned potential has taken the relaxation's first steps. No distortion of lower symmetry was looked for, except any that an order of spins or orbitals brings, so the crystal may be unstable against one.", "The crystal's relaxation moved far from the starting structure.", "Its volume ends 7% smaller than in the measured structure from which it began. The calculation leaves out thermal and zero-point expansion.", "The strongest bonds, judged by their lengths, form separate C₁₄H₁₀O₆S groups, and the shortest contact between those is H–O at 1.58 Å. Between atoms other than H it is O–O at 2.59 Å.", "No moments survive from a start with parallel spins.", "The band gap is indirect, from the zone-boundary point k = (0.5, 0, −0.5) to the zone-boundary point k = (0, 0, 0.5). The least direct gap lies at the zone-boundary point k = (0, 0, 0.5). Here k is in the reciprocal axes of the conventional cell."]}, "run_times": {"relaxation_and_ground_state": ["The learned potential PET-MAD, first guess at the structure, which DFT may not use (62 atoms): 20 s on 4 vCPUs (Intel Xeon).", "r²SCAN+rVV10 single point, 2 runs (62 atoms, 20 k-points, spin-polarised): 24 to 34 s each on 16 vCPUs (Intel Xeon).", "r²SCAN+rVV10 relaxation, 3 runs (62 atoms): from 23 s (20 k-points, 12 steps) to 46 s (16 k-points, 12 steps) on 16 vCPUs, summing to 1.8 min.", "r²SCAN+rVV10 single point with band energies, 2 runs (62 atoms, 20 k-points): 10 s (bands at 22 k-points) and 17 s (bands at 83 k-points) on 16 vCPUs (AMD EPYC).", "Together these used 53 vCPU-minutes."]}}